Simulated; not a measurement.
{"formula": "Na3Sr2NbSe6", "space_group": "C2/m", "property": "orbital make-up of the electronic states", "method": {"name": "r²SCAN+rVV10, with Löwdin's projections of the states", "program": "our DFT code", "known_error": "In our tests on 61 crystals, our DFT code and VASP agreed within 0.05 eV on a centre and 1 point on a share nine times in ten, but another choice of orbitals often changes a share by 10 to 60% of itself, and typically moves a centre by 0.1 eV, or by 0.3 for an early metal's d and 0.7 for a metal's p."}, "notes": ["Our DFT code projects the states on free atoms' orbitals, made orthogonal by Löwdin's method, and our own script averages over energy, so counts and shares are approximate.", "A shell's centre is the mean energy of the middle 80% of its filled states, over all its element's atoms, and its marks are the means around their 10% and 90% points. Its count includes its share of the bonds, so a formally empty shell has one too.", "Energies are from the valence-band top, and states are counted down to −17 eV. A shell may have gaps between its marks, so its centre is a mean and needn't be a level. Weight in a distant band can pull a mark far out, and the centre too.", "The shares of the highest filled and the lowest empty state are means over any states that are degenerate with them. Those within 0.3 eV can differ, since a flatter band nearby can outweigh that state.", "The rest of the states lies in shells that aren't named, such as most elements' outer s, or in no orbital, as between the atoms. Most metals' empty p shells aren't projected on, so their neighbours' counts and shares take in part of that weight.", "The empty d shell of Sr is projected on for the shares, and not for the counts.", "The d shell of Sr is wide enough to take in part of the neighbours' states, so its weight in the filled states can be too high.", "These states are calculated without spin–orbit coupling, which would split Se 4p."], "caution": "The crystal's structure or ground state is in some doubt; see the notes after the results.", "values": {"filled_shells": {"Nb 4d": {"electrons_per_atom": 3.7, "centre_eV": null, "lower_mark_eV": null, "upper_mark_eV": -1.9}, "Se 4p": {"electrons_per_atom": 5.0, "centre_eV": -1.64, "lower_mark_eV": -3.1, "upper_mark_eV": -0.4}}, "shares_within_0.3_eV_of_the_valence_band_top_percent": {"Se 4p": 94, "Sr 4d": 2, "Nb 4d": 2, "the rest": 2}, "shares_within_0.3_eV_of_the_conduction_band_bottom_percent": {"Nb 4d": 70, "Se 4p": 20, "Sr 4d": 3, "the rest": 8}, "shares_of_the_highest_filled_state_percent": {"Se 4p": 99, "the rest": 1}, "shares_of_the_lowest_empty_state_percent": {"Nb 4d": 74, "Se 4p": 12, "Sr 4d": 4, "the rest": 10}}, "structure": {"cell": {"a": 7.306, "b": 12.657, "c": 7.174, "beta": 110.29}, "sites": [["Na", "2a", 0, 0, 0], ["Na", "4g", 0, 0.3294, 0], ["Sr", "4h", 0, 0.1667, 0.5], ["Nb", "2d", 0, 0.5, 0.5], ["Se", "4i", 0.2889, 0, 0.7281], ["Se", "8j", 0.2247, 0.3536, 0.7348]], "relaxed_in": "r²SCAN+rVV10", "starting_structure": "a calculated one from the Alexandria database"}, "ground_state": {"method": "r²SCAN+rVV10", "program": "our DFT code", "energy_above_hull_meV_per_atom": 56, "magnetic_order": "none"}, "notes_on_the_results": {"notes": ["Part of Nb 4d lies far down, among the s bands, which pull its lower mark down to −7.3 eV, and can pull its centre too, which comes out at −2.80 eV, so neither is given as a value.", "The remaining notes are on the crystal's structure and ground state.", "At its size, the gap in r²SCAN+rVV10 is typically 20 to 40% too narrow, by our tests, and can be under half the real one."]}, "run_times": {"this_property": ["Our DFT code, r²SCAN+rVV10 single point with density of states, 2 runs (12 atoms, 4×4×4 k-mesh, 9×9×9 k-mesh for the density of states): 43 to 75 s each on 16 vCPUs (Intel Xeon).", "Of these, the runs added for the analysis of the shells (methods run: r²SCAN+rVV10) used 20 vCPU-minutes.", "Of these, the runs added for the analysis of the band edges (methods run: r²SCAN+rVV10) used 11 vCPU-minutes.", "A calculation may also rest on runs that weren't added for it."]}}